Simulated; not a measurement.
{"formula": "Rb3Ti3O(PO4)3(P2O7)", "space_group": "Pca2_1", "property": "relaxed structure and ground state", "method": {"name": "rVV10", "program": "VASP 6.6.1", "in_general": "The crystal is relaxed with density functional theory in VASP, a plane-wave PAW code, using rVV10, a nonlocal van der Waals functional, with spin. DFT starts from a learned potential's guess (PET-MAD or PET-OMat) where that lies near the starting structure, and from the starting structure too where the guess goes far. A few collinear magnetic orders are tried wherever a moment survives, and the relaxation keeps the starting symmetry unless such an order lowers it. All this is at 0 K, for perfectly ordered crystals, without zero-point energy, spin–orbit coupling or a Hubbard U. VASP gives the energies, forces and stresses, and our own optimiser moves the atoms and the cell, with the stress corrected for the finite cutoff."}, "values": {"volume_Å3_per_atom": 14.12, "density_g_per_cm3": 3.32, "formation_energy_eV_per_atom": -2.639, "band_gap_eV": 2.59, "least_direct_gap_eV": 2.64, "magnetic_order": "none"}, "structure": {"cell": {"a": 18.411, "b": 6.375, "c": 14.921}, "sites": [["Rb", "4a", 0.1484, 0.1351, 0], ["Rb", "4a", 0.1552, 0.1286, 0.5529], ["Rb", "4a", 0.1767, 0.1528, 0.2785], ["Ti", "4a", 0.0438, 0.7441, 0.1503], ["Ti", "4a", 0.0525, 0.7442, 0.3879], ["Ti", "4a", 0.1482, 0.7526, 0.7815], ["P", "4a", 0.0047, 0.2463, 0.4179], ["P", "4a", 0.0112, 0.7547, 0.6222], ["P", "4a", 0.1036, 0.2546, 0.7769], ["P", "4a", 0.2219, 0.6389, 0.1292], ["P", "4a", 0.2276, 0.6419, 0.4381], ["O", "4a", 0.0144, 0.7569, 0.018], ["O", "4a", 0.0294, 0.7573, 0.5215], ["O", "4a", 0.0351, 0.4406, 0.1466], ["O", "4a", 0.039, 0.0567, 0.1466], ["O", "4a", 0.0516, 0.4406, 0.3942], ["O", "4a", 0.0536, 0.0559, 0.3937], ["O", "4a", 0.0539, 0.253, 0.8608], ["O", "4a", 0.0611, 0.2501, 0.6877], ["O", "4a", 0.0651, 0.7593, 0.8597], ["O", "4a", 0.0712, 0.7489, 0.2671], ["O", "4a", 0.0841, 0.7635, 0.6759], ["O", "4a", 0.1472, 0.746, 0.1119], ["O", "4a", 0.1526, 0.4529, 0.7793], ["O", "4a", 0.1567, 0.0649, 0.7811], ["O", "4a", 0.1573, 0.7569, 0.4093], ["O", "4a", 0.208, 0.7592, 0.8932], ["O", "4a", 0.2207, 0.403, 0.1329], ["O", "4a", 0.2283, 0.4066, 0.4312], ["O", "4a", 0.2299, 0.7196, 0.5433], ["O", "4a", 0.2393, 0.7555, 0.7074]], "relaxed_in": "rVV10", "starting_structure": "a measured one from the Crystallography Open Database", "before_relaxation": {"space_group": "Pca2_1", "cell": {"a": 18.281, "b": 6.293, "c": 14.773}, "sites": [["Rb", "4a", 0.1493, 0.1345, 0], ["Rb", "4a", 0.1544, 0.1315, 0.5541], ["Rb", "4a", 0.1751, 0.1556, 0.2783], ["Ti", "4a", 0.0444, 0.7429, 0.1531], ["Ti", "4a", 0.051, 0.7427, 0.3904], ["Ti", "4a", 0.1474, 0.7527, 0.7808], ["P", "4a", 0.0018, 0.246, 0.4208], ["P", "4a", 0.0098, 0.7555, 0.6241], ["P", "4a", 0.1029, 0.2556, 0.7772], ["P", "4a", 0.2228, 0.645, 0.1281], ["P", "4a", 0.2265, 0.6449, 0.4366], ["O", "4a", 0.0163, 0.7577, 0.0199], ["O", "4a", 0.0284, 0.7577, 0.5237], ["O", "4a", 0.0357, 0.4382, 0.1477], ["O", "4a", 0.0393, 0.0532, 0.1478], ["O", "4a", 0.0494, 0.4421, 0.396], ["O", "4a", 0.0506, 0.0568, 0.396], ["O", "4a", 0.054, 0.2557, 0.8624], ["O", "4a", 0.0594, 0.2524, 0.6902], ["O", "4a", 0.0672, 0.7606, 0.862], ["O", "4a", 0.071, 0.748, 0.269], ["O", "4a", 0.0819, 0.7624, 0.6776], ["O", "4a", 0.1481, 0.7482, 0.1167], ["O", "4a", 0.1518, 0.4552, 0.78], ["O", "4a", 0.1548, 0.0643, 0.7798], ["O", "4a", 0.1546, 0.7575, 0.4126], ["O", "4a", 0.2128, 0.7625, 0.887], ["O", "4a", 0.2221, 0.4075, 0.1323], ["O", "4a", 0.2277, 0.4116, 0.4312], ["O", "4a", 0.2347, 0.7253, 0.5399], ["O", "4a", 0.2357, 0.7586, 0.7039]]}}, "measured": ["The calculation began from the structure of COD 2010096 (Duhlev, Acta Crystallographica Section C, 1994, doi:10.1107/S010827019400079X)."], "notes_on_the_results": {"notes": ["Relaxed Rb₃Ti₃O(PO₄)₃(P₂O₇): space group Pca2_1, 124 atoms in the primitive cell, 14.12 Å³ per atom, 3.32 g/cm³", "Neighbours: Rb1 has 12 O at 2.81 to 3.60 Å [1 more O at 3.87 Å]. Rb2 has 10 O at 2.76 to 3.43 Å [2 more O at 3.63 to 3.66 Å]. Rb3 has 9 O at 2.81 to 3.41 Å [3 more O at 3.63 to 3.71 Å]. Ti1, Ti2 and Ti3 have 6 O at 1.81 to 2.05 Å [TiO₆ octahedron, uneven bonds, angles 85 to 94°]. P1, P2, P3, P4 and P5 have 4 O at 1.50 to 1.65 Å. O1, O2, O4 and O15 have 1 P at 1.53 to 1.56 Å, 1 Ti at 1.96 to 2.05 Å (P–O–Ti 143 to 177°) and 2 Rb at 3.02 to 3.46 Å. O3, O9 and O13 have 1 P at 1.55 Å and 1 Ti at 1.91 to 1.94 Å (P–O–Ti 142 to 176°). O5, O11, O16 and O20 have 1 P at 1.55 to 1.56 Å, 1 Ti at 1.94 to 2.01 Å (P–O–Ti 140 to 157°) and 1 Rb at 3.08 to 3.41 Å. O6 has 1 P at 1.55 Å, 1 Ti at 1.99 Å (P–O–Ti 142°) and 2 Rb at 2.91 and 3.06 Å. O7, O8 and O12 have 1 P at 1.54 to 1.56 Å, 1 Ti at 1.99 to 2.01 Å (P–O–Ti 137 to 143°) and 1 Rb at 2.76 to 2.99 Å. O10 has 2 Ti at 1.81 and 1.84 Å (153° apart) and 1 Rb at 3.23 Å. O14 has 1 P at 1.56 Å, 1 Ti at 2.00 Å (P–O–Ti 137°) and 3 Rb (1 at 3.12, 1 at 3.30 and 1 at 3.43 Å). O17 and O18 have 1 P at 1.50 Å and 3 Rb at 2.81 to 3.11 Å. O19 has 2 P at 1.64 and 1.65 Å (132° apart) and 1 Rb at 2.95 Å. The shortest Rb–P distance is 3.51 Å, Ti–Ti 3.55 Å, Rb–Rb 3.70 Å and Rb–Ti 3.83 Å.", "Formation energy: −2.639 eV per atom, from bcc Rb (space group Im-3m), hcp Ti (space group P6_3/mmc), black P (space group Cmce; measured enthalpies usually start from red P or else from white P, which lies higher) and O₂ molecules.", "Magnetism: no moments survive from a start with parallel spins.", "Band gap (rVV10): 2.59 eV, indirect, from Γ to a point near k = (0, 0.33, 0). The least direct gap is 2.64 eV, at Γ. Here k is in the reciprocal axes of the conventional cell."]}, "run_times": {"this_calculation": ["The learned potential PET-MAD, first guess at the structure, which DFT may not use (124 atoms): 45 s on 4 vCPUs (AMD EPYC).", "VASP, rVV10 single point, 2 runs (124 atoms): 46 min (4 k-points, spin-polarised, light settings) and 82 min (12 k-points) on 32 vCPUs (AMD EPYC).", "The learned potential PET-OMat, finite-difference Hessian to precondition DFT's relaxation (124 atoms): 74 s on 4 vCPUs (AMD EPYC).", "VASP, rVV10 relaxation (124 atoms, 4 k-points, 5 steps): 6.3 h on 32 vCPUs (AMD EPYC).", "VASP, rVV10 single point with band energies (124 atoms, 6 k-points, bands at 36 k-points): 6.0 h on 32 vCPUs (AMD EPYC).", "Together these used 463 vCPU-hours."]}}